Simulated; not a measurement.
{"formula": "Ta4Cr3Fe", "space_group": "Pmmm", "property": "magnetocrystalline anisotropy and orbital moments", "method": {"name": "r²SCAN with spin–orbit coupling, in the projected form, by second variation, summed by tetrahedra", "program": "dft", "known_error": "On 20 ferromagnetic metals in our tests, given their measured structures and orders, it had the measured easy direction for 16 and the anisotropy constant within a factor of two for 10, but another order can reverse its sign. r²SCAN has no unique form for spins that can tilt. On 60 random magnets with small cells, in the DFT code but with smearing, older PAW data and coarser k-meshes, the spin–orbit part in its multicollinear form, which we trust less, differed from the projected form's by a median of 21%, and had the other sign for 6. In the projected form, second variation came within 10% of self-consistent runs for 56 of the 58 of those that had both."}, "notes": ["With so heavy an element, second variation can be a third off a self-consistent result.", "The anisotropy is for 0 K, and includes the dipolar energy. We haven't tested the orbital moments against measurements.", "The remaining notes are on the crystal's structure and ground state.", "r²SCAN puts the magnetic metals Cr, Fe and Co too low in energy beside many of their compounds, so one that has been made can seem unstable, most of all where that element is among its competing phases.", "r²SCAN can give a metal moments that are too large, or that the real one lacks, and can choose the wrong order."], "values": {"anisotropy_constant_MJ_per_m3": 0.79, "anisotropy_energy_meV_per_magnetic_atom": 0.14, "easy_axis": "c", "hard_axis": "a", "direction_is_clear_of_the_k_point_error": true, "spin_magnetisation_T": 0.15, "orbital_moments_μB": {"spins along c": {"Ta1": -0.025, "Ta2": -0.021, "Ta3": -0.019, "Cr1": -0.048, "Cr2": -0.026, "Fe": 0.006}, "spins along b": {"Ta1": -0.024, "Ta2": -0.019, "Ta3": -0.02, "Cr1": -0.042, "Cr2": -0.026, "Fe": 0.011}}}, "structure": {"cell": {"a": 3.083, "b": 4.355, "c": 8.689}, "sites": [["Ta", "1a", 0, 0, 0], ["Ta", "1c", 0, 0, 0.5], ["Ta", "2r", 0, 0.5, 0.2529], ["Cr", "1f", 0.5, 0.5, 0], ["Cr", "2s", 0.5, 0, 0.2518], ["Fe", "1h", 0.5, 0.5, 0.5]], "relaxed_in": "r²SCAN", "starting_structure": "a calculated one from the Alexandria database"}, "ground_state": {"method": "r²SCAN", "program": "dft", "energy_above_hull_meV_per_atom": 68, "magnetic_order": "ferrimagnetic"}, "notes_on_the_results": {"notes": ["In the calculated order, spins are opposed in all of the Cr2–Fe pairs at 3.07 Å and in none of the Cr1–Cr1 pairs at 3.08 Å. An element's sites are numbered as they come in the structure. The real crystal's pattern can be another.", "Spin–orbit coupling is added to the collinear state by second variation. In r²SCAN the spin moments within atomic spheres are Ta1 −0.22, Ta3 −0.12, Cr1 1.19, Cr2 0.79, Fe −0.86 μB. The magnetic atoms are taken to be those of Cr1, Cr2 and Fe.", "The easiest direction is c. Spins along b cost 0.144 meV per magnetic atom more, and along a, the hardest, 0.302. The barrier between the first two is K = 0.79 MJ/m³, to within about 0.13 from the k-points and how they are summed.", "In meV per magnetic atom, the energy along b less that along c is made of +0.150 from spin–orbit coupling in second variation with smearing, −0.005 from removing the smearing and −0.001 from the dipolar fields between the atoms (without a sample's shape). Half the change in each element's spin–orbit energy is Ta +0.145, Cr +0.019, Fe −0.014. That splits what two elements cause together equally between them, and would add up to the first part if second order were exact.", "Orbital moments are means over a site's atoms, projected on orthogonalised (Löwdin) atomic orbitals, in second variation, and positive where parallel to the atom's spin.", "The anisotropy field 2|K|/M would be 13.2 T and the hardness 6.62, but no field, magnetic hardness or energy product is given as a value where μ₀M is under 0.2 T.", "The dipolar part is summed over the spin density of the run without spin–orbit coupling. It leaves out each atom's field on itself, taking an atom to be all the points that lie nearest to it.", "In its projected form, r²SCAN sees the spin density only along the direction that is being tested, so a tilt of the spins away from that direction has no exchange field.", "The finest k-mesh has 13,230 points. The directions' energies are summed on it by tetrahedra, which have no smearing but converge more slowly with the k-mesh. The density, the spin and orbital moments and the elements' shares have a Gaussian smearing of 0.1 eV. The PAW data and the cutoff, of 561 eV, are the defaults of the DFT code."]}, "run_times": {"this_property": ["r²SCAN single point (8 atoms, 490 k-points, spin-polarised): 51 s on 4 vCPUs (Intel Xeon).", "NumPy and SciPy, dipolar sum over the spin density: 4 s on 4 vCPUs (Intel Xeon).", "r²SCAN single point with force-theorem magnetic anisotropy, continued from the converged state, 2 runs (8 atoms, 490 k-points, spin-polarised): 6.9 min (3,920-point k-mesh for the non-self-consistent bands) and 19 min (13,230-point k-mesh for the non-self-consistent bands) on 4 vCPUs (Intel Xeon).", "Together these used 1.8 vCPU-hours."]}}